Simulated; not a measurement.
{"formula": "Dy3ONS2", "space_group": "C2/m", "property": "band gap", "method": {"name": "HSE06, without phonons or spin–orbit coupling", "program": "our DFT code", "known_error": "In our tests on six semiconductors with 4f electrons in the core, HSE06's gap was narrower than the measured one, mostly an edge of absorption, by 0.35 eV on average and by up to 0.6."}, "notes": ["HSE06's band edges were sought on its k-mesh, at points where the ground state's bands lie at or near their edges, and where its own levels pointed to a narrower gap. So a place that symmetry doesn't fix is usually taken from those bands, and is only rough.", "Real 4f levels can lie within the gap, and absorb light below it.", "Coordinates of k are in the reciprocal axes of the conventional cell.", "The remaining notes are on the crystal's structure and ground state.", "Dy is calculated as trivalent, with its 4f electrons held in the core, so their moment and levels are left out. Its PAW file is pslibrary's, regenerated with an added f projector that was set by agreement with VASP."], "structure": {"cell": {"a": 15.109, "b": 3.814, "c": 9.506, "beta": 99.61}, "sites": [["Dy", "4i", 0.0526, 0, 0.2631], ["Dy", "4i", 0.1966, 0, 0.6721], ["Dy", "4i", 0.3896, 0, 0.0552], ["O", "4i", 0.4601, 0, 0.8613], ["N", "4i", 0.095, 0, 0.8059], ["S", "4i", 0.2151, 0, 0.1519], ["S", "4i", 0.3653, 0, 0.5295]], "relaxed_in": "r²SCAN", "starting_structure": "a calculated one, made by putting other elements into a structure from the Materials Project or the Crystallography Open Database and relaxing it with the learned potential PET-OMat"}, "values": {"band_gap_eV": 3.18, "gap_type": "indirect", "valence_top_at": "zone-boundary point k = (0, 0, 0.5)", "conduction_bottom_at": "zone-boundary point k = (1, 0, 0)", "least_direct_gap_eV": 3.3, "least_direct_gap_at": "near k = (0.12, 0, −0.15)"}, "ground_state": {"method": "r²SCAN", "program": "our DFT code", "energy_above_hull_meV_per_atom": 7, "band_gap_eV": 2.55, "magnetic_order_without_4f_moments": "none"}, "run_times": {"this_property": ["Our DFT code, HSE06 single point with band energies (14 atoms, 36 k-points, bands at 5 k-points): 3.3 min on 16 vCPUs (Intel Xeon)."]}}